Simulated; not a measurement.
{"formula": "Ir2AgGa2", "space_group": "P4/mbm", "property": "plasma frequency and Fermi velocity", "method": {"name": "r²SCAN", "program": "The DFT code and BoltzTraP2 26.3.1", "known_error": "In our tests on 28 metals, its plasma frequencies missed the measured ones by 13% in the median and were mostly too high, most of all in the magnets Fe and FeSn, at 1.7 and 2.6 times the measured."}, "notes": ["BoltzTraP2 interpolated the bands from 345 irreducible k-points. The sums over the Fermi surface are at 300 K, without spin–orbit coupling. The plasma frequency is Drude's, unscreened. All electrons are taken to have one mean free path λ, which isn't calculated. Correlations that make electrons heavier are left out."], "values": {"plasma_frequency_eV": 4.65, "rms_fermi_velocity_1e5_m_per_s": 5.76, "resistivity_times_mean_free_path_1e-16_ohm_m2": 14.3, "lowest_plasma_frequency_eV": 4.49, "highest_plasma_frequency_eV": 4.94, "resistivity_times_mean_free_path_along_best_axis_1e-16_ohm_m2": 11.6, "resistivity_times_mean_free_path_along_worst_axis_1e-16_ohm_m2": 16.1}, "structure": {"cell": {"a": 7.252, "c": 2.899}, "sites": [["Ir", "4g", 0.1431, 0.6431, 0], ["Ag", "2a", 0, 0, 0], ["Ga", "4h", 0.3458, 0.8458, 0.5]], "relaxed_in": "r²SCAN", "starting_structure": "a calculated one from the Alexandria database"}, "ground_state": {"method": "r²SCAN", "program": "dft", "energy_above_hull_meV_per_atom": 82, "magnetic_order": "none"}, "notes_on_the_results": {"notes": ["The plasma frequency is 4.49 eV in the ab plane and 4.94 along c, with a root mean square of 4.65. On their own k-mesh, these sums have 0.38 states per eV and atom at the Fermi level.", "The resistivity times λ is 16.1 × 10⁻¹⁶ Ω m² in the ab plane and 11.6 along c, with a harmonic mean of 14.3."]}, "run_times": {"this_property": ["r²SCAN single point with band energies (10 atoms, 288 k-points, bands at 66 k-points): 23 s on 4 vCPUs (Intel Xeon).", "r²SCAN single point with band energies, 4 runs (10 atoms, 288 k-points): from 12 s to 16 s (both of those: bands at 320 k-points) on 16 vCPUs (Intel Xeon), summing to 56 s.", "BoltzTraP2, band interpolation and Boltzmann transport, 3 runs (10 atoms): from 6 s (8 bands, 150 irreducible k-points) to 8 s (8 bands, 345 irreducible k-points) on 4 vCPUs (Intel Xeon), summing to 21 s.", "Together these used 18 vCPU-minutes."]}}